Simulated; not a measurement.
{"formula": "Ag2Zn3Al4", "space_group": "P3m1", "property": "orbital make-up of the electronic states", "method": {"name": "r²SCAN, with Löwdin's projections of the states", "program": "our DFT code", "known_error": "In our tests on 61 crystals, our DFT code and VASP agreed within 0.05 eV on a centre and 1 point on a share nine times in ten, but another choice of orbitals often changes a share by 10 to 60% of itself, and typically moves a centre by 0.1 eV, or by 0.3 for an early metal's d and 0.7 for a metal's p."}, "notes": ["Our DFT code projects the states on free atoms' orbitals, made orthogonal by Löwdin's method, and our own script averages over energy, so counts and shares are approximate.", "A shell's centre is the mean energy of the middle 80% of its filled states, over all its element's atoms, and its marks are the means around their 10% and 90% points. Its count includes its share of the bonds, so a formally empty shell has one too.", "In our tests against measurement (in arXiv:1505.05245 and arXiv:2007.11150), r²SCAN put the d states of Zn and Cd 1.6 to 3.2 eV too high.", "Energies are from the Fermi level, and states are counted down to −12 eV, or −17 for Zn 3d and Al 3p. A shell may have gaps between its marks, so its centre is a mean and needn't be a level. Weight in a distant band can pull a mark far out, and the centre too.", "Densities of states are of both spins, and are converged to about 5%, except beside narrow peaks and in dips. Those at the Fermi level are averaged over about 0.1 eV, so beside a steep edge they take in its tail."], "caution": "Some of these results are doubtful; see the notes after them.", "values": {"filled_shells": {"Ag 4d": {"electrons_per_atom": 9.8, "centre_eV": -5.44, "lower_mark_eV": -6.8, "upper_mark_eV": -4.0}, "Zn 3d": {"electrons_per_atom": 10.0, "centre_eV": -7.89, "lower_mark_eV": -8.3, "upper_mark_eV": -7.3}, "Al 3p": {"electrons_per_atom": 2.4, "centre_eV": -4.39, "lower_mark_eV": -8.8, "upper_mark_eV": -0.8}}, "states_at_the_fermi_level_per_eV_per_atom": 0.29, "mean_states_per_eV_per_atom_in_ranges_from_the_fermi_level": {"−1.5 to 0 eV": 0.32, "−0.3 to 0 eV": 0.29, "0 to 0.3 eV": 0.29, "0 to 1.5 eV": 0.33}, "shares_at_the_fermi_level_percent": {"Al 3p": 40, "Ag 4d": 3, "Zn 3d": 1, "the rest": 55}, "states_at_the_fermi_level_per_eV_per_atom_of_its_element": {"Ag 4d": 0.045, "Zn 3d": 0.009, "Al 3p": 0.26}}, "structure": {"cell": {"a": 2.848, "c": 20.486}, "sites": [["Ag", "1a", 0, 0, 0], ["Ag", "1a", 0, 0, 0.2165], ["Zn", "1a", 0, 0, 0.4329], ["Zn", "1b", "1/3", "2/3", 0.1074], ["Zn", "1b", "1/3", "2/3", 0.7642], ["Al", "1a", 0, 0, 0.6555], ["Al", "1a", 0, 0, 0.8712], ["Al", "1b", "1/3", "2/3", 0.3267], ["Al", "1b", "1/3", "2/3", 0.5423]], "relaxed_in": "r²SCAN", "starting_structure": "a calculated one from the Alexandria database"}, "ground_state": {"method": "r²SCAN", "program": "our DFT code", "energy_above_hull_meV_per_atom": 92, "magnetic_order": "none"}, "notes_on_the_results": {"notes": ["Within 1.5 eV of the Fermi level the density of states, per eV and atom and averaged over about 0.1 eV, is highest (0.38) at +1.00 eV. Within 1.5 eV of the Fermi level it is lowest (0.26) at −0.20 eV.", "The rest of the states lies in shells that aren't named, such as most elements' outer s, or in no orbital, as between the atoms. At the Fermi level it is so large that the named shells are a poor description. Most metals' empty p shells aren't projected on, so their neighbours' counts and shares take in part of that weight."]}, "run_times": {"this_property": ["Our DFT code, r²SCAN single point with density of states (9 atoms, 588 k-points, 2,704-point k-mesh for the density of states): 29 s on 16 vCPUs (Intel Xeon)."]}}